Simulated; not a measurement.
{"formula": "La3GaO6", "space_group": "Cmc2_1", "property": "refractive index and optical absorption", "method": {"name": "r²SCAN by independent particles, moved to HSE06's gap, without excitons, local fields, phonons or spin–orbit coupling", "program": "dft", "known_error": "In our tests on 54 crystals with direct gaps over 1.2 eV, it missed the refractive index measured below the gap by 3% on average, while Abbe numbers were about a quarter too high, and absorption near the edge was often only half the measured."}, "notes": ["r²SCAN misplaces the f levels of La, so the transitions from or to them are unreliable.", "The remaining notes are on the crystal's structure and ground state.", "The gap in r²SCAN is typically 20 to 30% too narrow, by our tests."], "structure": {"cell": {"a": 9.403, "b": 11.829, "c": 5.684}, "sites": [["La", "4a", 0, 0.1053, 0], ["La", "8b", 0.1937, 0.3929, 0.0375], ["Ga", "4a", 0, 0.3085, 0.5751], ["O", "4a", 0, 0.286, 0.2537], ["O", "4a", 0, 0.4547, 0.6992], ["O", "8b", 0.1516, 0.2402, 0.7364], ["O", "8b", 0.159, 0.0114, 0.2719]], "relaxed_in": "r²SCAN", "starting_structure": "a calculated one from the Materials Project"}, "values": {"refractive_index_at_long_wavelengths": 1.94, "electronic_permittivity": 3.78, "refractive_index_at_589_nm": 1.98, "refractive_index_at_589_nm_by_polarisation": {"along a": 1.97, "along b": 1.97, "along c": 1.99}, "birefringence_at_long_wavelengths": 0.017, "birefringence_at_589_nm": 0.018, "abbe_number": 41, "onset_of_direct_absorption_at_1_per_μm_eV": 5.72, "onset_above_band_gap_eV": 0.24, "onset_of_direct_absorption_at_10_per_μm_eV": 6.3, "direct_absorption_at_589_nm_per_μm": 0, "efficiency_of_an_ideal_solar_cell_0.5_μm_thick_by_direct_absorption_percent": 0.0}, "ground_state": {"method": "r²SCAN", "program": "dft", "energy_above_hull_meV_per_atom": 0, "magnetic_order": "none"}, "notes_on_the_results": {"notes": ["Every transition is moved up by 1.07 eV, which makes the least direct gap 5.62 eV, as in HSE06. The band gap in HSE06 is 5.48 eV, and without phonons nothing is absorbed between the two.", "The transition across r²SCAN's least direct gap, at Γ, is weak: its Kane energy 2|p|²/m is 0.87 eV, as a mean over polarisations (0.50 along a, 0.00 along b and 2.1 along c). That is summed over the 2 transitions within about 0.03 eV of the lowest. The first transition at that point whose mean Kane energy is 1 eV or more lies 0.35 eV higher.", "Some polarisation reaches 1 per μm at 5.64 eV, and at 5.75 eV all of them do, a spread of 0.11 eV. By axis, it is first reached at 5.75 eV along a, 5.74 eV along b and 5.64 eV along c.", "Up to 13 eV, the mean ε₂, smoothed, has peaks of 5.5 at 7.5 eV and 5.5 at 10.7 eV.", "The onsets share the error of HSE06's gap. In our tests on crystals other than halides to which it gave 4 to 6 eV, HSE06 missed 14 measured band gaps by 0.4 eV on average, nearly always too narrow, and 28 edges of absorption by as much, either way."]}, "run_times": {"this_property": ["HSE06 single point with band energies (20 atoms, 16 k-points, bands at 1 k-point): 63 s on 16 vCPUs (AMD EPYC).", "r²SCAN single point with independent-particle optics, 2 runs (20 atoms, 54 k-points): 94 s (1 k-point for the optics, 113 empty bands) and 29 min (138 empty bands) on 4 vCPUs (AMD EPYC).", "Together these used 2.3 vCPU-hours."]}}